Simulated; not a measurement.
{"formula": "Pd2AuIn2", "space_group": "Cmc2_1", "property": "Mössbauer parameters", "of": {"nucleus": "197Au"}, "method": {"name": "r²SCAN", "program": "dft", "known_error": "Those of linear gold(I) were 11 to 38% too small, and those of square-planar gold(III) up to 1.9 mm/s off, most of all where the measured one is near zero."}, "notes": ["Spin–orbit coupling is left out, which can move the gradients at and beside Au and In. In our tests it moved some heavy elements' by next to nothing, and Bi's in Bi₂Se₃ by over half."], "structure": {"cell": {"a": 4.373, "b": 14.863, "c": 5.563}, "sites": [["Pd", "4a", 0, 0.0302, 0], ["Pd", "4a", 0, 0.1634, 0.4567], ["Au", "4a", 0, 0.3714, 0.2784], ["In", "4a", 0, 0.2162, 0.9775], ["In", "4a", 0, 0.4347, 0.7852]], "relaxed_in": "r²SCAN", "starting_structure": "a calculated one from the Alexandria database"}, "values": {"sites": {"Au": {"isomer_shift_mm_per_s": null, "quadrupole_splitting_mm_per_s": 1.48, "Vzz_1e21_V_per_m2": 13.6, "asymmetry": 0.4, "Vzz_axis": "at 52° to its shortest bond (to In)"}}}, "ground_state": {"method": "r²SCAN", "program": "dft", "energy_above_hull_meV_per_atom": 30, "magnetic_order": "none"}, "notes_on_the_results": {"notes": ["The parameters are for atoms at rest. Velocities are for the γ ray of 77.3 keV. The splitting has the sign of eQVzz, for the ground level's tabulated quadrupole moment Q of +547 mb (Stone, IAEA, INDC(NDS)-0833, 2021).", "At Au the isomer shift comes out as +1.88 mm/s.", "By Löwdin's projections in the DFT code, Au's d orbitals hold 9.65 electrons, and dxy + dx²−y² − (dxz + dyz)/2 − dz² is −0.01, with z along the axis of Vzz. These counts move charge from anions to cations, so they compare only between sites with like neighbours, and to about 0.03 electron. A positive imbalance makes Vzz more positive, but uneven p orbitals, which aren't counted, often outweigh it.", "The isomer shift is against a source in Pt, from the density at the nucleus by a straight line that is fitted to the measured shifts of 12 sites. It misses those by nearly a fifth of their range, so the shift isn't given as a value."]}, "run_times": {"this_property": ["r²SCAN single point with electric field gradients (10 atoms, 2,352 k-points): 2.9 min on 16 vCPUs (Intel Xeon).", "r²SCAN single point with electric field gradients on a coarser k-mesh as a check (10 atoms, 1,050 k-points): 2.4 min on 4 vCPUs (Intel Xeon).", "r²SCAN single point (10 atoms, 480 k-points): 74 s on 4 vCPUs (AMD EPYC).", "Together these used 60 vCPU-minutes."]}}